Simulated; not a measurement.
{"formula": "Li3PrBi2", "space_group": "P-3m1", "property": "relaxed structure and formation energy", "method": {"name": "r²SCAN", "program": "our DFT code", "known_error": "On compounds of trivalent lanthanides with 4f in the core in our tests, it missed measured volumes by 1.5% and five formation enthalpies by 0.1 eV per atom on average. Its competing phases and elements may have used one too. Put on one zero, their energies agreed within 0.13 meV per atom in nine of ten, but about one magnetic run in fifty ended in another state."}, "notes": ["A learned potential took the relaxation's first steps, and DFT finished it. No distortion of lower symmetry was looked for, except any that an order of spins or orbitals brings, so the crystal may be unstable against one.", "The values with spin–orbit coupling rest on a further run, with no atom moved. All the others leave it out. In our tests on four compounds of Pb, formation energies lay 0.12 eV per atom below measured enthalpies on average without the coupling, and 0.03 below with it. The coupling's change in the states at the Fermi level is from a coarse mesh of k-points, which in our tests left it up to 0.06 per eV per atom off.", "The hull is built from a list of measured and predicted phases of these elements, in the same method. Most of those were relaxed by a learned potential and then loosely by DFT, which in a few left the potential's cell as it was.", "A label such as Li1 counts that element's sites, in the structure's order.", "Our list of phases has no other structure of this formula, so none was compared.", "Pr is calculated as trivalent, with its 4f electrons held in the core, so their moment and levels are left out. Its PAW file is pslibrary's, regenerated with an added f projector that was set by agreement with VASP.", "Holding 4f in the core leaves false steps in formation energy from one lanthanide to the next. The energy above the hull mostly cancels these steps. A frozen 4f shell overstates the lanthanides' contraction. In our r²SCAN tests against measured cells, insulators' volumes were typically 2% too large with Pr or Nd and 1 to 2% too small with Dy to Tm, against 0.5% too large with Y, La or Lu.", "Its values with spin–orbit coupling are our DFT code's without it, plus the changes that VASP finds in r²SCAN, since our DFT code can't add it with our PAW files that hold 4f electrons in the core."], "caution": "Some of these results are doubtful; see the notes after them.", "structure": {"cell": {"a": 4.703, "c": 7.523}, "sites": [["Li", "1a", 0, 0, 0], ["Li", "2d", "1/3", "2/3", 0.1453], ["Pr", "1b", 0, 0, 0.5], ["Bi", "2d", "1/3", "2/3", 0.7555]], "relaxed_in": "r²SCAN", "before_relaxation": {"source": "a measured one from the Crystallography Open Database", "space_group": "P-3m1", "cell": {"a": 4.667, "c": 7.435}, "sites": [["Li", "1a", 0, 0, 0], ["Li", "2d", "1/3", "2/3", 0.144], ["Pr", "1b", 0, 0, 0.5], ["Bi", "2d", "1/3", "2/3", 0.7522]]}}, "values": {"formation_energy_eV_per_atom": -0.847, "energy_above_hull_meV_per_atom": 0, "band_gap_eV": 0.0, "states_at_fermi_level_per_eV_per_atom": 0.03, "unenhanced_sommerfeld_coefficient_mJ_per_K2_per_mol_of_atoms": 0.06, "density_g_per_cm3": 6.68, "volume_Å3_per_atom": 24.02, "magnetic_order_without_4f_moments": "none", "formation_energy_with_spin_orbit_eV_per_atom": -0.825, "band_gap_with_spin_orbit_eV": 0.0, "states_at_fermi_level_with_spin_orbit_per_eV_per_atom": 0.08, "dimensions_of_bonding": 3, "is_polar": false, "nearest_neighbours_Å": {"Li–Bi": 2.82, "Li–Li": 2.93, "Pr–Bi": 3.33}, "neighbours": {"Li1": "6 Li at 2.93 Å, 6 Bi at 3.28 Å and 2 Pr at 3.76 Å", "Li2": "4 Bi (3 at 2.82 and 1 at 2.93 Å), 3 Li at 2.93 Å and 3 Pr at 3.81 Å [3 more Li at 3.49 Å]", "Pr": "6 Bi at 3.33 Å and 8 Li (2 at 3.76 and 6 at 3.81 Å)", "Bi": "7 Li (3 at 2.82, 1 at 2.93 and 3 at 3.28 Å) and 3 Pr at 3.33 Å"}, "lowest_mixture_of_other_formulas": [{"formula": "Li3Bi", "space_group": "P6_3/mmc", "share_of_atoms": 0.667, "formation_energy_eV_per_atom": -0.631, "structure_is_from": "the Materials Project"}, {"formula": "PrBi", "space_group": "Fm-3m", "share_of_atoms": 0.333, "formation_energy_eV_per_atom": -1.216, "structure_is_from": "the Materials Project"}], "energy_above_that_mixture_meV_per_atom": -20}, "measured": ["Measured at 200 K: a = 4.667 Å and c = 7.435 Å (Prakash et al., Acta Crystallographica C, 2015; COD 2020122). The relaxed volume is 2.8% larger. In the measured cell, the relaxed fractional coordinates put every atom within 0.03 Å of its measured place.", "Measured: volume 23.38 Å³/atom (200 K, diffraction)."], "notes_on_the_results": {"notes": ["The states at the Fermi level are averaged over about 0.1 eV. Its bands overlap so little that this average may be what gives it most of them, so they and the Sommerfeld coefficient are only rough.", "The formation energy is relative to bcc Li, double hcp Pr and rhombohedral Bi.", "The relaxed crystal is itself among the listed phases, one from the Materials Project, and the Materials Project or the COD lists a sample in its space group.", "No moments survive from a start with parallel spins.", "It has no gap, as the valence and conduction bands overlap, by at least 0.10 eV.", "In VASP's r²SCAN it has no gap with spin–orbit coupling, as the valence and conduction bands overlap by at least 0.58 eV. Without it there is none, as they overlap by at least 0.10 eV. The two overlaps come from different k-points, so a change in them needn't all be the coupling's.", "Its bands, in r²SCAN, touch or overlap only slightly, and that functional can close a real gap."]}, "run_times": {"relaxation_and_ground_state": ["Our DFT code, r²SCAN single point, 4 runs (6 atoms): from 7 s (288 k-points, light settings) to 10 s (75 k-points, spin-polarised) on 4 vCPUs (AMD EPYC), summing to 34 s.", "Our DFT code, r²SCAN relaxation (6 atoms, 320 k-points, 5 steps): 11 s on 4 vCPUs (AMD EPYC).", "Our DFT code, r²SCAN single point with band energies, 2 runs (6 atoms, 450 k-points): 8 s (bands at 11 k-points) and 16 s (bands at 190 k-points) on 4 vCPUs (AMD EPYC).", "Our DFT code, r²SCAN single point with band energies (6 atoms, 450 k-points, bands at 666 k-points): 10 s on 16 vCPUs (AMD EPYC)."]}}